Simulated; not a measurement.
{"formula": "Pb4(BO3)2(SO4)", "space_group": "P2_1/c", "property": "relaxed structure and ground state", "method": {"name": "PBE", "program": "VASP 6.6.1", "in_general": "The crystal is relaxed with density functional theory in VASP, a plane-wave PAW code, using PBE, a GGA functional, with spin. DFT starts from a learned potential's guess (PET-MAD or PET-OMat) where that lies near the starting structure, and from the starting structure too where the guess goes far. A few collinear magnetic orders are tried wherever a moment survives, and the relaxation keeps the starting symmetry unless such an order lowers it. All this is at 0 K, for perfectly ordered crystals, without zero-point energy, spin–orbit coupling, a Hubbard U or long-range dispersion forces. VASP gives the energies, forces and stresses, and our own optimiser moves the atoms and the cell, with the stress corrected for the finite cutoff.", "caveats": ["Spin–orbit coupling, which is left out, may narrow this gap. In our tests on 186 insulators with lead, pooled over methods from PBE and r²SCAN to hybrids and G₀W₀, it took 0.3 eV off the gap in the median, and up to 1.4."]}, "values": {"volume_Å3_per_atom": 15.59, "density_g_per_cm3": 6.53, "formation_energy_eV_per_atom": -1.653, "band_gap_eV": 3.01, "least_direct_gap_eV": 3.05, "magnetic_order": "none"}, "structure": {"cell": {"a": 7.079, "b": 16.256, "c": 9.772, "beta": 109.46}, "sites": [["Pb", "4e", 0.0038, 0.1887, 0.4243], ["Pb", "4e", 0.1399, 0.0618, 0.7878], ["Pb", "4e", 0.3485, 0.0664, 0.2041], ["Pb", "4e", 0.4601, 0.6675, 0.9152], ["B", "4e", 0.2091, 0.2443, 0.2305], ["B", "4e", 0.2663, 0.5026, 0.9992], ["S", "4e", 0.2851, 0.6286, 0.5089], ["O", "4e", 0.0684, 0.2028, 0.7523], ["O", "4e", 0.091, 0.5925, 0.5069], ["O", "4e", 0.1839, 0.5117, 0.849], ["O", "4e", 0.231, 0.0679, 0.5683], ["O", "4e", 0.2603, 0.2452, 0.1066], ["O", "4e", 0.285, 0.1817, 0.3334], ["O", "4e", 0.2882, 0.72, 0.5356], ["O", "4e", 0.3164, 0.6127, 0.3672], ["O", "4e", 0.3875, 0.5654, 0.0769], ["O", "4e", 0.4529, 0.5911, 0.6322]], "relaxed_in": "PBE", "starting_structure": "a measured one from the Crystallography Open Database", "before_relaxation": {"space_group": "P2_1/c", "cell": {"a": 6.936, "b": 15.878, "c": 9.605, "beta": 110.77}, "sites": [["Pb", "4e", 0.0065, 0.1779, 0.4249], ["Pb", "4e", 0.1447, 0.0603, 0.7964], ["Pb", "4e", 0.3497, 0.0714, 0.2047], ["Pb", "4e", 0.4379, 0.6756, 0.9053], ["B", "4e", 0.2041, 0.2479, 0.2257], ["B", "4e", 0.263, 0.5039, 0.9989], ["S", "4e", 0.2847, 0.6338, 0.512], ["O", "4e", 0.0576, 0.1973, 0.7388], ["O", "4e", 0.0853, 0.5986, 0.4966], ["O", "4e", 0.1791, 0.5066, 0.8438], ["O", "4e", 0.2309, 0.0648, 0.5754], ["O", "4e", 0.2607, 0.2471, 0.1042], ["O", "4e", 0.2796, 0.1848, 0.3329], ["O", "4e", 0.2956, 0.7232, 0.5596], ["O", "4e", 0.3177, 0.631, 0.369], ["O", "4e", 0.3844, 0.5701, 0.0724], ["O", "4e", 0.4489, 0.589, 0.6284]]}}, "measured": ["Measured at 294 K: a = 6.936 Å, b = 15.878 Å, c = 9.605 Å and β = 110.77° (Ruan et al., Journal of Solid State Chemistry, 2018; COD 1561146). The relaxed volume is 7.2% larger. In the measured cell, the relaxed fractional coordinates put every atom within 0.30 Å of its measured place."], "notes_on_the_results": {"notes": ["Relaxed Pb₄(BO₃)₂(SO₄): space group P2_1/c, 68 atoms in the primitive cell, 15.59 Å³ per atom, 6.53 g/cm³", "Neighbours: Pb1 has 5 O at 2.34 to 2.68 Å [1 more O at 3.09 Å]. Pb2 has 4 O (3 at 2.35 to 2.44 and 1 at 2.76 Å) [PbO₄, all to one side, with angles of 72 to 159°; 2 more O at 3.02 to 3.09 Å]. Pb3 has 5 O (3 at 2.33 to 2.46 and 2 at 2.79 to 2.82 Å) [2 more O at 3.06 to 3.14 Å]. Pb4 has 6 O (5 at 2.46 to 2.68 and 1 at 3.02 Å) [1 more O at 3.13 Å]. B1 and B2 have 3 O at 1.37 to 1.41 Å. S has 4 O (1 at 1.49, 1 at 1.50 and 2 at 1.51 Å). O1, O3, O5 and O9 have 1 B at 1.37 to 1.40 Å and 2 Pb at 2.33 to 2.58 Å. O2 has 1 S at 1.49 Å. O4 and O6 have 1 B at 1.39 to 1.41 Å and 3 Pb at 2.39 to 2.68 Å. O7 has 1 S at 1.51 Å and 2 Pb at 2.68 Å. O8 has 1 S at 1.50 Å and 1 Pb at 2.79 Å (S–O–Pb 133°). O10 has 1 S at 1.51 Å and 3 Pb (1 at 2.76, 1 at 2.82 and 1 at 3.02 Å). The shortest Pb–B distance is 2.89 Å and Pb–Pb 3.61 Å.", "Formation energy: −1.653 eV per atom, from fcc Pb (space group Fm-3m), α-rhombohedral B (space group R-3m), orthorhombic S₈ (space group Fddd) and O₂ molecules.", "Magnetism: no moments survive from a start with parallel spins.", "Band gap (PBE): 3.01 eV, indirect, from the zone-boundary point k = (0, 0.5, 0.5) to Γ. The least direct gap is 3.05 eV, at Γ. Spin–orbit coupling, which is left out, may narrow this gap. In our tests on 186 insulators with lead, pooled over methods from PBE and r²SCAN to hybrids and G₀W₀, it took 0.3 eV off the gap in the median, and up to 1.4. Here k is in the reciprocal axes of the conventional cell."]}, "run_times": {"this_calculation": ["The learned potential PET-MAD, first guess at the structure, which DFT may not use (68 atoms): 17 s on 4 vCPUs (Intel Xeon).", "VASP, PBE single point (68 atoms, 6 k-points, spin-polarised, light settings): 9.3 min on 32 vCPUs (Intel Xeon).", "The learned potential PET-OMat, finite-difference Hessian to precondition DFT's relaxation, 2 runs (68 atoms): 24 s each on 4 vCPUs (Intel Xeon).", "VASP, PBE relaxation, 2 runs (68 atoms): 36 min (6 k-points, 8 steps) and 47 min (24 k-points, 3 steps) on 32 vCPUs (Intel Xeon).", "VASP, PBE single point with band energies (68 atoms, 12 k-points, bands at 89 k-points): 77 min on 32 vCPUs (Intel Xeon).", "Together these used 91 vCPU-hours."]}}